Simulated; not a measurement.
{"formula": "Ga3Al5", "space_group": "Fmmm", "property": "electric field gradients and quadrupole couplings", "method": {"name": "r²SCAN", "program": "dft", "known_error": "In our tests on 74 crystals, 83 quadrupole couplings of various elements lay typically 10% from the measured ones, and within 25% four times in five, though small ones can be far off."}, "notes": ["The gradients are for atoms at rest. Vzz is the tensor's principal value of largest size. A coupling is the size of eQVzz/h, for the isotope's tabulated quadrupole moment Q (Stone, IAEA, INDC(NDS)-0833, 2021). A site's number counts its element's sites in the structure's order."], "caution": "Some of these results are doubtful; see the notes after them.", "structure": {"cell": {"a": 5.767, "b": 7.865, "c": 11.54}, "sites": [["Ga", "4a", 0, 0, 0], ["Ga", "8i", 0, 0, 0.2526], ["Al", "4b", 0, 0, 0.5], ["Al", "16j", 0.25, 0.25, 0.1244]], "relaxed_in": "r²SCAN", "starting_structure": "a calculated one from the Alexandria database"}, "values": {"sites": {"Ga1": {"Vzz_1e21_V_per_m2": 2.17, "asymmetry": 0.19, "isotope": "69Ga", "quadrupole_coupling_size_MHz": 8.97, "highest_NQR_line_MHz": 4.51}, "Ga2": {"Vzz_1e21_V_per_m2": -1.96, "asymmetry": 0.71, "isotope": "69Ga", "quadrupole_coupling_size_MHz": 8.1, "highest_NQR_line_MHz": 4.38}, "Al1": {"Vzz_1e21_V_per_m2": -0.91, "asymmetry": 0.16, "Vzz_axis": "along b", "isotope": "27Al", "quadrupole_coupling_size_MHz": 3.22, "highest_NQR_line_MHz": 0.961}, "Al2": {"Vzz_1e21_V_per_m2": 0.43, "asymmetry": 0.45, "Vzz_axis": "at 69° to its shortest bond (to Ga)", "isotope": "27Al", "quadrupole_coupling_size_MHz": 1.53, "highest_NQR_line_MHz": 0.443}}}, "ground_state": {"method": "r²SCAN", "program": "dft", "energy_above_hull_meV_per_atom": 76, "magnetic_order": "none"}, "notes_on_the_results": {"notes": ["At Al1, a coarser mesh of k-points changes the gradient by 8%.", "At Al2, a coarser mesh of k-points changes the gradient by 13%.", "By Löwdin's projections, Al1's p orbital along the axis of Vzz holds 0.70 electrons, and the two across it 0.65 each on average; Al2's p orbital along the axis of Vzz holds 0.62 electrons, and the two across it 0.64 each on average. These counts move charge from anions to cations, so they compare only between sites with like neighbours, and to about 0.03 electron. In our tests an imbalance of under 0.2 electron followed the gradient poorly.", "At Ga1 and Ga2, a coarser mesh of k-points may change the gradient by up to a quarter, or by 0.04 × 10²¹ V/m² where it is small."]}, "run_times": {"this_property": ["r²SCAN single point with electric field gradients, 2 runs (8 atoms): 7 s (1,536 k-points) and 11 s (3,072 k-points) on 16 vCPUs (AMD EPYC).", "r²SCAN single point (8 atoms, 720 k-points): 18 s on 4 vCPUs (AMD EPYC).", "Together these used 6.0 vCPU-minutes."]}}